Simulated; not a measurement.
{"formula": "Ca2Rh3CuSn4", "space_group": "P-4m2", "property": "Bader charges", "method": {"name": "r²SCAN, with Bader's analysis of the density", "program": "our DFT code", "known_error": "In our tests on over 100 crystals, our DFT code's and VASP's mean charges of an element differed by 0.01 e in the median, and by about 0.3 e at most, in perchlorates, where our DFT code's match a calculation with all the electrons."}, "notes": ["Sites are numbered by element in the order of the structure's list, and are given only where an element's atoms differ by 0.05 e or more.", "A Bader charge is not an oxidation state: in a salt it's usually smaller, and in an alloy it also counts how the atoms share the space.", "Our own script averages the atoms' charges, and gives any maximum of the density on a bond between two like atoms of a non-metal or metalloid to those atoms.", "Electrons between the atoms, as in an electride, count as an atom's unless the density has a maximum there.", "The values leave out spin–orbit coupling."], "structure": {"cell": {"a": 4.507, "c": 10.541}, "sites": [["Ca", "2g", 0, 0.5, 0.2429], ["Rh", "1a", 0, 0, 0], ["Rh", "2g", 0, 0.5, 0.631], ["Cu", "1b", 0.5, 0.5, 0], ["Sn", "1c", 0.5, 0.5, 0.5], ["Sn", "1d", 0, 0, 0.5], ["Sn", "2g", 0, 0.5, 0.8758]], "relaxed_in": "r²SCAN", "starting_structure": "a calculated one from the Alexandria database"}, "values": {"mean_charges_e": {"Ca": 1.45, "Rh": -1.09, "Cu": -0.29, "Sn": 0.16}, "charges_of_unlike_sites_e": {"Rh1": -0.93, "Rh2": -1.17, "Sn1": 0.3, "Sn2": 0.3, "Sn3": 0.03}, "mean_basin_volumes_Å3": {"Ca": 14.8, "Rh": 24.6, "Cu": 17.5, "Sn": 23.3}}, "ground_state": {"method": "r²SCAN", "program": "our DFT code", "energy_above_hull_meV_per_atom": 73, "magnetic_order": "none"}, "run_times": {"this_property": ["Our DFT code, r²SCAN single point with Bader charges (10 atoms, 384 k-points): 44 s on 4 vCPUs (AMD EPYC)."]}}